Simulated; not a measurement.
{"subject": "A step of wet etching: the Hf–O bond of Hf(OH)₃–OHf(OH)₃, attacked in water by HF₂⁻, with 3 further water molecules", "context": "The cluster is a free molecule that stands for one site of HfO₂, with no lattice to hold it. A metal starts with at most four neighbours here, fewer than it has in many solids, and so may react far more easily than its film. Its levels include its uptake of water, which is taken to be fast, so they aren't like for like with a nonmetal's. It can take up only the case's own few waters, which it shares with any second metal, so it may still have too few. The etchant is met in buffered and dilute HF. Clusters and etchants are crossed systematically, so this needn't be a workable etch, and one step's rate isn't a film's etch rate.", "cluster_smiles": "[OH][Hf]([OH])([OH])[O:2][Hf:1]([OH])([OH])[OH]", "etchant_smiles": "[F-:3].F", "numbered_atoms": "1 is the centre, 2 leaves it, and 3 or an atom like it attacks. Protons on N, O, S and halogens are free to move, so the names are of the starting forms.", "total_charge": -1, "method": {"search": "A learned potential (OrbMol-v2), with a correction for the solvent that we fitted to DFT, searched at random for the complexes, intermediates and saddles, with protons passing directly or by way of the other molecules. It kept only paths on which the named etchant breaks the named bond, though a water may bind the centre too, and which leave the cluster's other bonds whole. So an attack by another of the molecules, on another bond or on a capping group may be faster. It also left out structures with a further bridge to a metal, which can be much lower. Most of that search ran on a quicker network that we taught to copy the potential, which then refined the lowest. A second search tried more of the waters on each metal, and other ways of sharing them and their protons, at the minima and saddles of the likelier paths, and a third did so again at those that then seemed to decide the barrier. DFT converged those that seemed clearly lower, and ωB97M-V chose among them. B3LYP-D4 binds each of a metal's ligands about 10 kJ/mol more weakly than ωB97M-V. That, and its liking for H₃O⁺, were then allowed for in choosing those forms, the paths and the side wells. All structures are closed shells, so no path by way of radicals, or of the solid's own electrons and holes, was searched.", "structures_and_vibrations": "B3LYP-D4 in PySCF, in a C-PCM continuum of water with SMD's radii (but at least 2 Å for metals), then converged the lowest candidates, followed each saddle downhill to both its ends by relaxations in short steps, and gave the vibrations, by differences of its forces. Its basis is def2-SVP on H to F, and def2-TZVP on heavier atoms without the main groups' f functions, with diffuse functions on N, chalcogens and halogens. Every structure, vibration and energy here is from DFT or beyond. ", "energies": "Final energies are single points by PySCF, in the def2-TZVPD basis with density fitting, in SMD's continuum of water at 25 °C, with SMD18's radii for Br and I and at least 2 Å for each metal. Elements past Kr have def2's scalar-relativistic core potentials, and there is no other relativity, no spin–orbit coupling and no counterpoise correction. The second continuum is C-PCM, with 1.2 times the van der Waals radii (1.32 Å for H, and at least 2.4 Å for metals) and no surface tensions. The values in a vacuum are on the same structures. There most ions with two or more negative charges don't bind their last electrons, which only the basis holds in. CCSD(T) is a composite estimate of its basis limit in a vacuum, with ωB97M-V's solvation energy added: Hartree–Fock in quadruple zeta, MP2's correlation extrapolated from triple and quadruple zeta (both by PySCF), and Psi4's DLPNO-CCSD(T) less its local MP2 in triple zeta, with its normal cut-offs, but for a tight one on pairs and looser ones on triples. The bases are jun-cc-pV(n+d)Z for H, B to F and Al to Cl, cc-pwCVnZ for the d block, and aug-cc-pwCVnZ less its highest diffuse shell for the heavier p block, with core potentials from Cu on. The d block's outer cores and the heavier p block's d shells are correlated, and other cores are frozen. On 14 small reactions of ours, the local approximation was 0.014 eV (0.6% of their mean size) from canonical CCSD(T) on average, and at most 0.04 eV (3%), and bound every complex a little too weakly.", "charges_and_bond_orders": "Charges, Wiberg's bond orders (both in intrinsic atomic orbitals) and frontier levels are ωB97M-V's in SMD. Atoms are numbered by their lines in that point's own structure, and angles are in degrees.", "free_energies": "A free energy adds to each method's energy the zero-point and thermal terms of a rigid rotor and harmonic oscillator, with Grimme's free-rotor entropy for soft modes, at 1 mol/L. Each state is the lowest arrangement that was found for it, with no symmetry number or entropy of conformers, so values are for one bond. Changes of conformer and of hydrogen bonds, the moves of protons away from an intermediate's centre or within the reactants' and products' complexes, and a metal's uptake of water are all taken to be fast.", "barriers_and_rates": "The barrier is the largest rise in free energy along the path, from the separate reactants, their complex, or any intermediate that is reached before that rise's top. B3LYP-D4, with estimated thermal terms, judges which minima off the path are so reached. But where such a minimum seemed deep enough to raise the barrier, and its way in lay within about 30 kJ/mol of that top, ωB97M-V at 25 °C settles it for all methods. Every method's barrier is along the path that is lowest by ωB97M-V, which needn't be its own lowest. Rates are Eyring's, with no tunnelling or recrossing. The continuum is that of pure water at 25 °C at every temperature, which is a rough stand-in for a hot or concentrated bath, and its own entropy is counted in the energy. Bringing molecules together costs a gas's entropy here, so a barrier from the separate reactants probably grows too fast with temperature, by roughly 15 kJ/mol in 100 K, and these rates give no reliable activation energy."}, "known_errors": "These calculations missed their check against measurements, in every method. On 31 measured rates of molecules in water, ωB97M-V's barriers are 13 kJ/mol (17%) off on average, which is over a hundredfold in rate. It orders 49 of 53 clearly different pairs of molecules' rates rightly, but its differences are about as far off as the measured ones are large. Against 19 etch rates of Si, Ge and their compounds, each taken as one site's barrier, it's 27 kJ/mol (30%) off, and orders only 16 of 21 clear pairs rightly, so it doesn't predict selectivities. Its 22 activation energies are 30 kJ/mol (51%) too low on average. No molecule tested an oxidation, fluoride's attack on Si, or any bond of Si or Ge but Si–O, and nothing tested HfO₂, ZrO₂, a low-k film or any III–V compound but AlN. For metals, ωB97M-V's barriers are 15 kJ/mol (29%) too low on average for eight exchanges on dissolved Al and Ga. Against nine etch rates of metals' oxides they are 44 (54%) too low, and order only 8 of 14 clear pairs rightly. In our own tests, three new searches in place of the one, with an earlier and less thorough way of following them up, moved 102 barriers by 4 kJ/mol (6%) on average, 13 of them by over 10, and by at most 26. Converging and vibrating the structures again in a triple-zeta basis on every atom moved 21 smaller cases' barriers by 1.2 kJ/mol (1.4%) on average, and by at most 4. The forces leave out the grid's response. Adding it, on a finer grid, moved 34 structures' free energies by 0.3 kJ/mol on average (0.4% of a typical barrier), and by at most 3.", "separate_reactants": {"about": "The zero of every level is the cluster alone at 1 mol/L, and the etchant together with its waters at 1 mol/L, each in the continuum. Its metal has taken up no more water there, so the other levels include any that it then binds. The etchant's waters are arranged as in a further search, for forms with fewer hydrogen bonds, whose softer vibrations lower the free energy. ", "cluster": {"centre": "Hf6", "centre's_charge": 1.86, "centre's_neighbours": [{"atoms": "Hf6–O5", "group": "O(Hf), which leaves", "length_ang": 1.968, "bond_order": 0.92, "charge": -0.86, "hydrogen_bonds_accepted": 0}, {"atoms": "Hf6–O7", "group": "OH", "length_ang": 1.984, "bond_order": 0.88, "charge": -0.87, "hydrogen_bonds_accepted": 0, "angle_from_the_leaving_atom": 113}, {"atoms": "Hf6–O8", "group": "OH", "length_ang": 2.009, "bond_order": 0.8, "charge": -0.87, "hydrogen_bonds_accepted": 1, "angle_from_the_leaving_atom": 103}, {"atoms": "Hf6–O9", "group": "OH", "length_ang": 1.998, "bond_order": 0.85, "charge": -0.88, "hydrogen_bonds_accepted": 0, "angle_from_the_leaving_atom": 109}], "highest_filled_eV": -10.87, "lowest_empty_eV": 0.514}, "etchant_with_its_waters": {"molecules": "HF₂⁻ + 3 H₂O", "highest_filled_eV": -11.33, "imaginary_modes_counted_as_real_per_cm": ["52i"]}}, "mechanism": "binding first: the metal takes a new group, beside its waters or in place of one, and the bond breaks afterwards", "lowest_path_found": [{"point": "the reactants' complex", "molecules": "Hf₂H₁₂O₁₀ + HF₂⁻", "free_energy_at_25_C_kJ_per_mol": {"ωB97M-V": -80.4, "PBE0-D3(BJ)": -59.1, "r²SCAN-D4": -79.9, "LC-ωPBE-D3(BJ)": -74.3, "ωB97M-V in C-PCM": -131.3}, "energy_without_thermal_terms_by_ωB97M-V_kJ_per_mol": -169.4, "centre": "Hf6", "centre's_charge": 1.72, "centre's_neighbours": [{"atoms": "Hf6–O5", "group": "OH(Hf), which leaves", "length_ang": 2.181, "bond_order": 0.46, "charge": -0.82, "hydrogen_bonds_accepted": 0}, {"atoms": "Hf6–O7", "group": "OH", "length_ang": 2.031, "bond_order": 0.79, "charge": -0.9, "hydrogen_bonds_accepted": 0, "angle_from_the_leaving_atom": 158}, {"atoms": "Hf6–O8", "group": "OH", "length_ang": 2.018, "bond_order": 0.83, "charge": -0.88, "hydrogen_bonds_accepted": 0, "angle_from_the_leaving_atom": 97}, {"atoms": "Hf6–O9", "group": "OH₂", "length_ang": 2.267, "bond_order": 0.36, "charge": -0.74, "hydrogen_bonds_accepted": 0, "angle_from_the_leaving_atom": 80}, {"atoms": "Hf6–O12", "group": "OH₂", "length_ang": 2.264, "bond_order": 0.36, "charge": -0.74, "hydrogen_bonds_accepted": 0, "angle_from_the_leaving_atom": 80}, {"atoms": "Hf6–O14", "group": "OH", "length_ang": 2.022, "bond_order": 0.81, "charge": -0.88, "hydrogen_bonds_accepted": 0, "angle_from_the_leaving_atom": 93}]}, {"point": "saddle 1", "what": "Between the two ends of its descents, Hf6–F11 forms and H27 moves from F11 to F10.", "unstable_mode_per_cm": "64i", "that_mode_mostly_changes": ["Hf6–F11"], "free_energy_at_25_C_kJ_per_mol": {"ωB97M-V": -69.6, "PBE0-D3(BJ)": -44.6, "r²SCAN-D4": -68.6, "LC-ωPBE-D3(BJ)": -60.7, "ωB97M-V in C-PCM": -115.7}, "energy_without_thermal_terms_by_ωB97M-V_kJ_per_mol": -163.9, "centre": "Hf6", "centre's_charge": 1.78, "centre's_neighbours": [{"atoms": "Hf6–O5", "group": "OH(Hf), which leaves", "length_ang": 2.2, "bond_order": 0.43, "charge": -0.82, "hydrogen_bonds_accepted": 0}, {"atoms": "Hf6–O7", "group": "OH", "length_ang": 2.004, "bond_order": 0.85, "charge": -0.87, "hydrogen_bonds_accepted": 0, "angle_from_the_leaving_atom": 87}, {"atoms": "Hf6–O9", "group": "OH", "length_ang": 2.066, "bond_order": 0.66, "charge": -0.87, "hydrogen_bonds_accepted": 1, "angle_from_the_leaving_atom": 83}, {"atoms": "Hf6–F11", "group": "FH", "length_ang": 3.07, "bond_order": 0.07, "charge": -0.58, "hydrogen_bonds_accepted": 0, "angle_from_the_leaving_atom": 108}, {"atoms": "Hf6–O12", "group": "OH", "length_ang": 2.014, "bond_order": 0.84, "charge": -0.88, "hydrogen_bonds_accepted": 0, "angle_from_the_leaving_atom": 178}, {"atoms": "Hf6–O14", "group": "OH", "length_ang": 2.066, "bond_order": 0.66, "charge": -0.87, "hydrogen_bonds_accepted": 1, "angle_from_the_leaving_atom": 82}], "other_changing_bonds": [{"atoms": "F10–H27", "length_ang": 1.3, "bond_order": 0.29}, {"atoms": "F11–H27", "length_ang": 1.032, "bond_order": 0.53}]}, {"point": "intermediate 1", "what": "an intermediate with the bond whole, and a new group other than water on the metal", "molecules": "Hf₂H₁₂O₁₀F⁻ + HF", "free_energy_at_25_C_kJ_per_mol": {"ωB97M-V": -136.1, "PBE0-D3(BJ)": -106.2, "r²SCAN-D4": -130.5, "LC-ωPBE-D3(BJ)": -131.6, "ωB97M-V in C-PCM": -197.5}, "energy_without_thermal_terms_by_ωB97M-V_kJ_per_mol": -214.7, "centre": "Hf6", "centre's_charge": 1.74, "centre's_neighbours": [{"atoms": "Hf6–O5", "group": "OH(Hf), which leaves", "length_ang": 2.195, "bond_order": 0.44, "charge": -0.82, "hydrogen_bonds_accepted": 0}, {"atoms": "Hf6–O7", "group": "OH", "length_ang": 2.035, "bond_order": 0.79, "charge": -0.9, "hydrogen_bonds_accepted": 0, "angle_from_the_leaving_atom": 168}, {"atoms": "Hf6–O8", "group": "OH", "length_ang": 2.027, "bond_order": 0.8, "charge": -0.89, "hydrogen_bonds_accepted": 0, "angle_from_the_leaving_atom": 92}, {"atoms": "Hf6–O9", "group": "OH₂", "length_ang": 2.293, "bond_order": 0.33, "charge": -0.74, "hydrogen_bonds_accepted": 0, "angle_from_the_leaving_atom": 81}, {"atoms": "Hf6–F10", "group": "F", "length_ang": 2.03, "bond_order": 0.61, "charge": -0.62, "hydrogen_bonds_accepted": 0, "angle_from_the_leaving_atom": 91}, {"atoms": "Hf6–O13", "group": "OH", "length_ang": 2.092, "bond_order": 0.62, "charge": -0.87, "hydrogen_bonds_accepted": 1, "angle_from_the_leaving_atom": 84}], "imaginary_modes_counted_as_real_per_cm": ["56i"]}, {"point": "saddle 2", "what": "Between the two ends of its descents, Hf6–F10 forms.", "unstable_mode_per_cm": "106i", "that_mode_mostly_changes": ["Hf6–F10"], "free_energy_at_25_C_kJ_per_mol": {"ωB97M-V": -102.5, "PBE0-D3(BJ)": -69.3, "r²SCAN-D4": -99.7, "LC-ωPBE-D3(BJ)": -93.8, "ωB97M-V in C-PCM": -164.2}, "energy_without_thermal_terms_by_ωB97M-V_kJ_per_mol": -200.8, "centre": "Hf6", "centre's_charge": 1.75, "centre's_neighbours": [{"atoms": "Hf6–O5", "group": "OH(Hf), which leaves", "length_ang": 2.183, "bond_order": 0.45, "charge": -0.84, "hydrogen_bonds_accepted": 0}, {"atoms": "Hf6–O7", "group": "OH", "length_ang": 2.09, "bond_order": 0.62, "charge": -0.87, "hydrogen_bonds_accepted": 1, "angle_from_the_leaving_atom": 85}, {"atoms": "Hf6–O8", "group": "OH", "length_ang": 2.068, "bond_order": 0.7, "charge": -0.83, "hydrogen_bonds_accepted": 1, "angle_from_the_leaving_atom": 81}, {"atoms": "Hf6–O9", "group": "OH₂", "length_ang": 2.347, "bond_order": 0.3, "charge": -0.75, "hydrogen_bonds_accepted": 0, "angle_from_the_leaving_atom": 114}, {"atoms": "Hf6–F10", "group": "F", "length_ang": 2.841, "bond_order": 0.1, "charge": -0.74, "hydrogen_bonds_accepted": 2, "angle_from_the_leaving_atom": 59}, {"atoms": "Hf6–F11", "group": "F", "length_ang": 2.022, "bond_order": 0.63, "charge": -0.61, "hydrogen_bonds_accepted": 0, "angle_from_the_leaving_atom": 164}, {"atoms": "Hf6–O14", "group": "OH", "length_ang": 2.033, "bond_order": 0.78, "charge": -0.9, "hydrogen_bonds_accepted": 0, "angle_from_the_leaving_atom": 92}]}, {"point": "intermediate 2", "what": "an intermediate with the bond whole, and a new group other than water on the metal", "molecules": "Hf₂H₁₁O₉F₂⁻ + H₂O", "free_energy_at_25_C_kJ_per_mol": {"ωB97M-V": -177.0, "PBE0-D3(BJ)": -142.8, "r²SCAN-D4": -169.5, "LC-ωPBE-D3(BJ)": -169.4, "ωB97M-V in C-PCM": -234.3}, "energy_without_thermal_terms_by_ωB97M-V_kJ_per_mol": -271.4, "centre": "Hf6", "centre's_charge": 1.76, "centre's_neighbours": [{"atoms": "Hf6–O5", "group": "OH(Hf), which leaves", "length_ang": 2.219, "bond_order": 0.42, "charge": -0.82, "hydrogen_bonds_accepted": 0}, {"atoms": "Hf6–O8", "group": "OH", "length_ang": 2.111, "bond_order": 0.58, "charge": -0.88, "hydrogen_bonds_accepted": 1, "angle_from_the_leaving_atom": 90}, {"atoms": "Hf6–O9", "group": "OH", "length_ang": 2.093, "bond_order": 0.61, "charge": -0.87, "hydrogen_bonds_accepted": 1, "angle_from_the_leaving_atom": 82}, {"atoms": "Hf6–F10", "group": "F", "length_ang": 2.061, "bond_order": 0.55, "charge": -0.61, "hydrogen_bonds_accepted": 1, "angle_from_the_leaving_atom": 84}, {"atoms": "Hf6–F11", "group": "F", "length_ang": 2.03, "bond_order": 0.61, "charge": -0.62, "hydrogen_bonds_accepted": 0, "angle_from_the_leaving_atom": 88}, {"atoms": "Hf6–O14", "group": "OH", "length_ang": 2.038, "bond_order": 0.79, "charge": -0.9, "hydrogen_bonds_accepted": 0, "angle_from_the_leaving_atom": 177}]}, {"point": "saddle 3", "what": "Between the two ends of its descents, Hf6–O5 breaks.", "unstable_mode_per_cm": "91i", "that_mode_mostly_changes": ["O5–Hf6"], "free_energy_at_25_C_kJ_per_mol": {"ωB97M-V": -116.4, "PBE0-D3(BJ)": -87.4, "r²SCAN-D4": -112.9, "LC-ωPBE-D3(BJ)": -106.7, "ωB97M-V in C-PCM": -166.0}, "energy_without_thermal_terms_by_ωB97M-V_kJ_per_mol": -207.2, "centre": "Hf6", "centre's_charge": 1.83, "centre's_neighbours": [{"atoms": "Hf6–O5", "group": "OH(Hf), which leaves", "length_ang": 3.124, "bond_order": 0.07, "charge": -0.86, "hydrogen_bonds_accepted": 1}, {"atoms": "Hf6–O7", "group": "OH", "length_ang": 2.075, "bond_order": 0.64, "charge": -0.86, "hydrogen_bonds_accepted": 1, "angle_from_the_leaving_atom": 74}, {"atoms": "Hf6–O8", "group": "OH", "length_ang": 2.044, "bond_order": 0.72, "charge": -0.9, "hydrogen_bonds_accepted": 1, "angle_from_the_leaving_atom": 62}, {"atoms": "Hf6–O9", "group": "OH", "length_ang": 1.992, "bond_order": 0.88, "charge": -0.86, "hydrogen_bonds_accepted": 0, "angle_from_the_leaving_atom": 171}, {"atoms": "Hf6–F10", "group": "F", "length_ang": 2.021, "bond_order": 0.61, "charge": -0.59, "hydrogen_bonds_accepted": 1, "angle_from_the_leaving_atom": 91}, {"atoms": "Hf6–F11", "group": "F", "length_ang": 2.041, "bond_order": 0.57, "charge": -0.58, "hydrogen_bonds_accepted": 1, "angle_from_the_leaving_atom": 80}], "other_imaginary_modes_counted_as_real_per_cm": ["71i"]}, {"point": "the products' complex", "molecules": "HfH₈O₆ + HfH₅O₄F₂⁻", "free_energy_at_25_C_kJ_per_mol": {"ωB97M-V": -155.2, "PBE0-D3(BJ)": -124.9, "r²SCAN-D4": -153.7, "LC-ωPBE-D3(BJ)": -149.9, "ωB97M-V in C-PCM": -220.0}, "energy_without_thermal_terms_by_ωB97M-V_kJ_per_mol": -246.1, "centre": "Hf6", "centre's_charge": 1.76, "centre's_neighbours": [{"atoms": "Hf6–O5", "group": "OH(Hf), which leaves", "length_ang": 4.175, "bond_order": 0, "charge": -0.86, "hydrogen_bonds_accepted": 1}, {"atoms": "Hf6–O7", "group": "OH", "length_ang": 2.1, "bond_order": 0.6, "charge": -0.87, "hydrogen_bonds_accepted": 1}, {"atoms": "Hf6–O8", "group": "OH", "length_ang": 2.101, "bond_order": 0.6, "charge": -0.87, "hydrogen_bonds_accepted": 1}, {"atoms": "Hf6–O9", "group": "OH", "length_ang": 2.029, "bond_order": 0.8, "charge": -0.89, "hydrogen_bonds_accepted": 0}, {"atoms": "Hf6–F10", "group": "F", "length_ang": 2.031, "bond_order": 0.6, "charge": -0.63, "hydrogen_bonds_accepted": 0}, {"atoms": "Hf6–F11", "group": "F", "length_ang": 2.031, "bond_order": 0.61, "charge": -0.62, "hydrogen_bonds_accepted": 0}, {"atoms": "Hf6–O14", "group": "OH₂", "length_ang": 2.257, "bond_order": 0.37, "charge": -0.74, "hydrogen_bonds_accepted": 0}]}], "barrier": {"at_25_C_kJ_per_mol": {"ωB97M-V": 60.6, "PBE0-D3(BJ)": 55.4, "r²SCAN-D4": 56.6, "LC-ωPBE-D3(BJ)": 62.8, "ωB97M-V in C-PCM": 68.3}, "range_over_the_methods_kJ_per_mol": 12.9, "that_range_as_percent_of_ωB97M-V's_barrier": 21, "by_ωB97M-V_it_runs": "from intermediate 2 to saddle 3", "its_parts_by_ωB97M-V_kJ_per_mol": {"energy_in_a_vacuum": 43.4, "the_continuum": 20.8, "zero_point_energy": -1.6, "thermal_enthalpy": 0.4, "minus_T_times_entropy": -2.3}, "the_same_rise_by_the_structures'_B3LYP-D4_kJ_per_mol": 52.8}, "rates": [{"celsius": 25, "barrier_by_ωB97M-V_kJ_per_mol": 60.6, "log10_of_the_rate_per_second_with_1_mol_per_L_of_etchant": {"ωB97M-V": 2.2, "PBE0-D3(BJ)": 3.1, "r²SCAN-D4": 2.9, "LC-ωPBE-D3(BJ)": 1.8, "ωB97M-V in C-PCM": 0.8}}, {"celsius": 80, "barrier_by_ωB97M-V_kJ_per_mol": 60.4, "log10_of_the_rate_per_second_with_1_mol_per_L_of_etchant": {"ωB97M-V": 3.9, "PBE0-D3(BJ)": 4.7, "r²SCAN-D4": 4.5, "LC-ωPBE-D3(BJ)": 3.6, "ωB97M-V in C-PCM": 2.8}}], "other_minima": [{"point": "intermediate 3", "what": "an intermediate with the bond whole, and a new group other than water on the metal", "molecules": "Hf₂H₁₁O₉F₂⁻ + H₂O", "free_energy_at_25_C_kJ_per_mol": {"ωB97M-V": -157.9, "PBE0-D3(BJ)": -126.0, "r²SCAN-D4": -153.2, "LC-ωPBE-D3(BJ)": -148.0, "ωB97M-V in C-PCM": -226.6}, "energy_without_thermal_terms_by_ωB97M-V_kJ_per_mol": -259.0, "centre": "Hf6", "centre's_charge": 1.72, "centre's_neighbours": [{"atoms": "Hf6–O5", "group": "O(Hf), which leaves", "length_ang": 1.998, "bond_order": 0.83, "charge": -0.9, "hydrogen_bonds_accepted": 0}, {"atoms": "Hf6–O7", "group": "OH", "length_ang": 2.07, "bond_order": 0.68, "charge": -0.87, "hydrogen_bonds_accepted": 1, "angle_from_the_leaving_atom": 97}, {"atoms": "Hf6–O8", "group": "OH", "length_ang": 2.103, "bond_order": 0.6, "charge": -0.88, "hydrogen_bonds_accepted": 1, "angle_from_the_leaving_atom": 91}, {"atoms": "Hf6–F10", "group": "F", "length_ang": 2.038, "bond_order": 0.6, "charge": -0.63, "hydrogen_bonds_accepted": 0, "angle_from_the_leaving_atom": 95}, {"atoms": "Hf6–F11", "group": "F", "length_ang": 2.061, "bond_order": 0.55, "charge": -0.65, "hydrogen_bonds_accepted": 0, "angle_from_the_leaving_atom": 163}, {"atoms": "Hf6–O14", "group": "OH₂", "length_ang": 2.312, "bond_order": 0.33, "charge": -0.73, "hydrogen_bonds_accepted": 0, "angle_from_the_leaving_atom": 82}]}], "ways_into_side_wells": [{"from": "intermediate 2", "to": "intermediate 3", "point": "saddle 4", "what": "Between the two ends of its descents, H21 moves from O13 to O9 and H25 moves from O5 to O13.", "unstable_mode_per_cm": "659i", "that_mode_mostly_changes": ["O13–H25", "O5–H25"], "free_energy_at_25_C_kJ_per_mol": {"ωB97M-V": -130.8, "PBE0-D3(BJ)": -106.5, "r²SCAN-D4": -137.1, "LC-ωPBE-D3(BJ)": -127.6, "ωB97M-V in C-PCM": -189.2}, "energy_without_thermal_terms_by_ωB97M-V_kJ_per_mol": -220.3, "centre": "Hf6", "centre's_charge": 1.79, "centre's_neighbours": [{"atoms": "Hf6–O5", "group": "OH(Hf), which leaves", "length_ang": 2.105, "bond_order": 0.58, "charge": -0.86, "hydrogen_bonds_accepted": 0}, {"atoms": "Hf6–O7", "group": "OH", "length_ang": 2.085, "bond_order": 0.63, "charge": -0.87, "hydrogen_bonds_accepted": 1, "angle_from_the_leaving_atom": 87}, {"atoms": "Hf6–O8", "group": "OH", "length_ang": 2.068, "bond_order": 0.68, "charge": -0.85, "hydrogen_bonds_accepted": 1, "angle_from_the_leaving_atom": 94}, {"atoms": "Hf6–O9", "group": "OH₂", "length_ang": 2.261, "bond_order": 0.38, "charge": -0.76, "hydrogen_bonds_accepted": 0, "angle_from_the_leaving_atom": 83}, {"atoms": "Hf6–F10", "group": "F", "length_ang": 2.029, "bond_order": 0.61, "charge": -0.62, "hydrogen_bonds_accepted": 0, "angle_from_the_leaving_atom": 93}, {"atoms": "Hf6–F11", "group": "F", "length_ang": 2.025, "bond_order": 0.63, "charge": -0.61, "hydrogen_bonds_accepted": 0, "angle_from_the_leaving_atom": 168}], "other_changing_bonds": [{"atoms": "O5–H25", "length_ang": 1.134, "bond_order": 0.49}, {"atoms": "O9–H21", "length_ang": 1.083, "bond_order": 0.56}, {"atoms": "O13–H21", "length_ang": 1.399, "bond_order": 0.28}, {"atoms": "O13–H25", "length_ang": 1.321, "bond_order": 0.34}]}], "net_reaction": {"about": "That bond's reaction with the neutral reagent, between separate molecules in the continuum with no explicit water, each at 1 mol/L but for water, which is pure. Against eight measured equilibria, ωB97M-V's net reactions are 28 kJ/mol (109%) too favourable for the four in which HF replaces a borate's OH, and 6 (47%) off on average for the rest. Against the NBS tables (Wagman et al., J. Phys. Chem. Ref. Data 11, Suppl. 2, 1982), ωB97M-V in SMD hydrates a lone HF 14 kJ/mol (43%) too weakly, and a water 4 kJ/mol (16%) too strongly, which by itself makes the side with HF too high.", "smiles": "F + [OH][Hf]([OH])([OH])[O][Hf]([OH])([OH])[OH] >> [OH][Hf]([OH])([OH])[F] + [OH][Hf]([OH])([OH])[OH]", "free_energy_at_25_C_kJ_per_mol": {"ωB97M-V": -49.7, "PBE0-D3(BJ)": -47.3, "r²SCAN-D4": -50.1, "LC-ωPBE-D3(BJ)": -52.9, "CCSD(T)": -40.8, "ωB97M-V in C-PCM": -46.7}, "energy_without_thermal_terms_by_ωB97M-V_kJ_per_mol": -29.5}, "other_saddles_or_held_points": {"about": "These are the structures' own B3LYP-D4 energies, with no thermal terms, above the reactants' complex. None is on the paths above.", "list": [{"between": ["intermediate 3", "an intermediate with the bond whole, and a new group other than water on the metal"], "is_a_saddle": true, "energy_kJ_per_mol": -10.0, "changing_bonds_ang": ["Hf–F 2.82"]}, {"between": ["intermediate 1", "an intermediate with the bond whole, and a new group other than water on the metal"], "is_a_saddle": true, "energy_kJ_per_mol": 12.2, "changing_bonds_ang": ["O–H 1.22", "O–H 1.28", "O–H 1.20", "O–H 1.16"]}, {"between": ["intermediate 2", "an intermediate with the bond whole, and a new group other than water on the metal"], "is_a_saddle": true, "energy_kJ_per_mol": 12.9, "changing_bonds_ang": ["O–H 1.05", "Hf–F 3.02", "F–H 1.38"]}, {"between": ["the reactants' complex", "an intermediate with the bond whole, and a new group other than water on the metal"], "is_a_saddle": true, "energy_kJ_per_mol": 19.2, "changing_bonds_ang": ["Hf–F 3.06"]}]}, "starts_in_the_search": 9848, "series": ["M(OH)₃–OM(OH)₃, in which what changes is the element M", "Hf(OH)₃ bound to a metal through O, in which what changes is the group that leaves", "Hf(OH)₃–OHf(OH)₃ with each etchant"], "structures_ang": {"the separate cluster": ["O -1.800 1.002 2.934", "Hf -0.548 -0.175 1.911", "O -1.511 -1.560 0.855", "O 0.728 -0.978 3.224", "O 0.408 0.819 0.498", "Hf 0.603 0.547 -1.441", "O 2.437 0.015 -1.981", "O -0.698 -0.933 -1.832", "O 0.066 2.229 -2.377", "H -2.575 1.449 2.565", "H -1.360 -1.530 -0.115", "H 1.362 -1.684 3.034", "H 3.184 -0.222 -1.414", "H -0.691 -1.492 -2.621", "H 0.396 2.512 -3.241"], "the reactants' complex": ["O 1.873 -0.904 3.516", "Hf 0.374 -0.647 2.264", "O -1.118 -0.992 3.594", "O 0.941 -2.134 0.965", "O -1.271 -0.362 0.849", "Hf -1.514 0.169 -1.253", "O -0.999 0.810 -3.110", "O -2.669 -1.402 -1.772", "O 0.326 -1.147 -1.391", "F 2.427 -0.054 -2.568", "F 1.670 2.101 -2.574", "O -0.068 1.787 -0.606", "O 0.850 1.291 1.786", "O -3.104 1.359 -0.872", "H 2.593 -1.028 4.140", "H -0.897 -1.187 4.515", "H 1.807 -2.551 1.080", "H -0.180 1.306 -3.269", "H -2.371 -2.266 -2.086", "H 0.631 -1.580 -0.538", "H 2.083 1.015 -2.587", "H 0.639 1.998 -1.265", "H 0.360 1.668 0.297", "H 1.692 1.666 2.079", "H 1.130 -0.780 -1.837", "H -2.136 -0.436 1.280", "H -3.071 2.296 -0.639"], "saddle 1": ["O 0.521 1.718 0.904", "Hf -1.574 1.528 0.001", "O -1.320 3.362 -0.824", "O -3.344 1.091 -0.869", "O -1.286 -0.555 0.559", "Hf 0.412 -1.952 0.488", "O -0.813 -3.306 1.316", "O -2.294 2.117 1.793", "O 1.212 -0.636 1.864", "F 2.090 1.677 -1.230", "F 2.805 -0.493 -0.763", "O 1.997 -3.192 0.392", "O -0.352 0.824 -1.791", "O 0.125 -1.749 -1.548", "H 1.189 1.857 0.186", "H -0.897 3.554 -1.671", "H -3.767 0.222 -0.828", "H 0.818 0.866 1.353", "H -0.195 -0.172 -1.797", "H 2.153 -0.710 2.076", "H -0.495 -4.183 1.575", "H 2.893 -3.008 0.080", "H -2.027 -0.891 1.085", "H 0.559 1.212 -1.767", "H -1.748 2.399 2.538", "H 0.827 -2.054 -2.141", "H 2.511 0.473 -0.978"], "intermediate 1": ["O 2.297 0.870 -0.239", "Hf 0.687 1.515 0.916", "O 1.733 1.958 2.597", "O 0.657 3.392 0.173", "O -0.539 0.600 -0.646", "Hf -0.667 -1.231 -1.850", "O -0.367 -2.950 -2.897", "O -2.691 -1.254 -1.723", "O 1.595 -0.877 -1.965", "F -0.749 -0.133 -3.555", "F -2.948 0.094 1.882", "O -1.218 1.705 1.888", "O -0.255 -2.185 -0.034", "O 0.653 -0.621 1.758", "H 3.151 0.685 0.175", "H 1.947 1.334 3.303", "H 0.013 4.074 0.406", "H 0.216 -3.679 -2.650", "H -3.170 -1.474 -0.913", "H 1.961 -0.653 -2.834", "H 1.944 -0.177 -1.302", "H -2.161 0.829 1.890", "H -1.368 1.094 -0.746", "H 0.092 -3.087 -0.008", "H 0.156 -0.740 2.580", "H -1.253 2.218 2.709", "H 0.284 -1.306 1.085"], "saddle 2": ["O 2.356 -0.106 0.821", "Hf 0.563 0.679 2.001", "O 1.910 1.951 2.827", "O 0.487 2.173 0.270", "O -0.465 -0.496 0.535", "Hf -0.422 -1.041 -1.579", "O -0.168 1.006 -1.915", "O 1.500 -1.599 -1.060", "O -2.394 -0.529 -2.743", "F -2.817 -0.099 -0.373", "F 0.178 -1.525 -3.448", "O -1.128 1.494 2.756", "O 0.694 -0.825 3.343", "O -1.383 -2.797 -1.221", "H -2.852 -0.302 -1.864", "H 2.768 2.213 2.469", "H 0.232 1.776 -0.640", "H -0.701 1.516 -2.539", "H 2.115 -1.847 -1.764", "H -2.853 -1.305 -3.102", "H 2.107 -0.743 0.060", "H -1.551 2.280 2.386", "H -1.435 -0.285 0.540", "H 1.291 -0.834 4.103", "H 3.052 -0.533 1.342", "H 1.238 2.768 0.132", "H -2.322 -2.993 -1.338"], "intermediate 2": ["O -1.446 1.603 -1.175", "Hf -1.513 0.768 0.941", "O -1.085 -0.060 2.760", "O 0.626 1.509 1.026", "O -0.606 -0.858 -0.154", "Hf 1.120 -1.237 -1.495", "O 1.124 -1.799 2.608", "O 2.231 0.227 -0.458", "O 0.207 0.285 -2.605", "F 1.700 -2.551 -0.017", "F 0.043 -2.736 -2.341", "O -3.368 0.004 0.726", "O -2.093 2.619 1.487", "O 2.642 -1.638 -2.790", "H -0.780 1.138 -1.806", "H -1.767 -0.548 3.242", "H 1.320 1.022 0.434", "H 1.276 -2.030 1.669", "H 2.993 -0.051 0.069", "H 0.725 0.792 -3.246", "H 0.349 -1.192 2.609", "H -3.562 -0.900 0.443", "H -0.944 -1.694 0.204", "H -1.314 2.558 -1.267", "H -2.117 3.459 1.013", "H 0.763 2.461 0.912", "H 3.476 -1.150 -2.787"], "saddle 3": ["O 1.278 1.515 0.510", "Hf 1.615 0.360 -1.428", "O 1.617 -0.515 -3.260", "O 3.347 -0.456 -0.775", "O 0.435 -1.001 -0.417", "Hf -2.099 -0.405 1.310", "O -0.585 0.758 2.121", "O -2.274 -1.759 -0.210", "O -3.859 0.027 2.138", "F -1.612 -1.869 2.614", "F -2.257 1.064 -0.099", "O 2.322 2.178 -2.063", "O -0.466 1.257 -2.011", "O 1.065 -2.424 1.807", "H 1.326 2.482 0.514", "H 0.937 -0.362 -3.930", "H 4.212 -0.032 -0.857", "H -0.155 0.447 2.931", "H -2.290 -2.710 -0.033", "H -4.333 -0.556 2.747", "H 0.540 1.239 1.157", "H 2.157 3.042 -1.665", "H -0.407 -1.396 -0.704", "H -1.169 1.217 -1.315", "H -0.446 2.173 -2.330", "H 0.208 -2.376 2.267", "H 0.895 -1.899 0.980"], "the products' complex": ["O -3.704 1.118 -0.067", "Hf -1.861 1.287 0.765", "O 0.360 1.453 1.095", "O -1.142 0.735 -1.310", "O -1.438 -0.747 1.179", "Hf 2.135 -1.661 -0.777", "O 1.991 -0.486 0.958", "O 1.188 -0.119 -1.843", "O 3.950 -1.076 -1.468", "F 1.772 -3.069 -2.195", "F 2.984 -3.103 0.376", "O -2.495 1.509 2.684", "O -1.670 3.303 0.464", "O 0.033 -2.255 -0.205", "H -0.584 -1.638 0.364", "H 0.833 2.246 0.804", "H -0.193 0.391 -1.530", "H -3.883 1.014 -1.010", "H 1.695 0.545 -2.330", "H 4.115 -0.386 -2.124", "H 1.022 0.660 1.047", "H -2.678 0.753 3.259", "H -1.394 -1.032 2.102", "H 2.155 -0.864 1.833", "H -0.909 3.857 0.679", "H -1.757 0.294 -1.913", "H -0.523 -2.731 -0.839"], "intermediate 3": ["O 1.708 0.917 0.120", "Hf 0.395 -0.085 1.736", "O 1.718 0.910 2.973", "O -1.707 2.504 -0.848", "O -0.827 -0.550 0.221", "Hf -0.847 -1.128 -1.691", "O -2.155 0.316 -2.389", "O 0.778 0.137 -2.114", "O -0.695 1.934 1.550", "F -2.334 -2.501 -1.442", "F -0.398 -2.086 -3.459", "O -0.803 -0.706 3.261", "O 1.469 -1.833 1.436", "O 0.621 -2.717 -0.874", "H -0.219 2.726 1.844", "H 2.330 1.627 2.769", "H -1.915 1.710 -1.417", "H -3.101 0.122 -2.439", "H 1.332 0.057 -2.901", "H -1.092 2.150 0.654", "H 1.434 0.628 -0.825", "H -0.595 -0.522 4.187", "H 1.042 -2.442 0.007", "H 2.394 -1.926 1.701", "H 2.665 0.785 0.196", "H -2.528 3.017 -0.811", "H 1.332 -3.044 -1.445"], "saddle 4": ["O 0.317 -1.979 0.854", "Hf 1.761 -0.522 -0.195", "O 1.710 -1.786 -1.780", "O 3.218 -1.488 0.858", "O -0.015 0.521 -0.638", "Hf -1.780 1.098 0.353", "O -2.006 -0.899 0.910", "O -0.818 1.582 2.119", "O -2.696 0.723 -1.679", "F -1.640 3.010 -0.311", "F -3.674 1.455 0.975", "O 1.566 0.653 1.757", "O -0.629 0.552 -3.005", "O 2.929 0.874 -1.085", "H 0.585 -2.291 1.731", "H -0.481 -0.327 -3.383", "H 3.435 -1.403 1.795", "H -2.693 -1.227 1.505", "H -0.782 2.503 2.414", "H -3.267 -0.057 -1.750", "H -1.881 0.596 -2.381", "H 1.899 0.234 2.564", "H -0.636 -1.623 0.939", "H 1.229 -2.624 -1.761", "H -0.196 0.510 -1.758", "H 3.893 0.873 -1.024", "H 0.651 1.040 1.974"]}, "run_times": ["search by a learned potential (OrbMol-v2) plus a model of solvation (27 atoms): 742 s on 32 vCPUs (AMD EPYC).", "convergence of saddles, with the descents to their ends, by B3LYP-D4 in C-PCM water, in PySCF, 16 runs (27 atoms): 590 to 1,530 s each on 16 vCPUs (AMD EPYC, Intel Xeon).", "relaxation of the lowest candidates by B3LYP-D4 in C-PCM water, in PySCF, 12 runs (27 atoms): 250 to 787 s each on 16 vCPUs (AMD EPYC, Intel Xeon).", "search by a learned potential (OrbMol-v2) plus a model of solvation, 5 runs (12 to 27 atoms): 138 to 3,277 s each on 16 vCPUs (AMD EPYC, Intel Xeon).", "vibrations by B3LYP-D4 in C-PCM water, in PySCF, 10 runs (27 atoms): 721 to 1,418 s each on 32 vCPUs (AMD EPYC, Intel Xeon).", "def2-TZVPD single points in PySCF, in four functionals in SMD water, and in ωB97M-V also in C-PCM and a vacuum, 20 runs (27 atoms): 781 to 1,397 s each on 8 vCPUs (AMD EPYC, Intel Xeon).", "relaxation of the lowest candidates by B3LYP-D4 in C-PCM water, in PySCF (15 atoms): 427 s on 8 vCPUs (AMD EPYC).", "vibrations by B3LYP-D4 in C-PCM water, in PySCF (15 atoms): 311 s on 16 vCPUs (AMD EPYC).", "relaxation of the lowest candidates by B3LYP-D4 in C-PCM water, in PySCF, 7 runs (2 to 12 atoms): 12 to 189 s each on 4 vCPUs (AMD EPYC, Intel Xeon).", "vibrations by B3LYP-D4 in C-PCM water, in PySCF, 6 runs (2 to 12 atoms): 7 to 189 s each on 4 vCPUs (AMD EPYC, Intel Xeon).", "def2-TZVPD single points in PySCF, in four functionals in SMD water, and in ωB97M-V also in C-PCM and a vacuum, 6 runs (2 to 15 atoms): 11 to 422 s each on 4 vCPUs (AMD EPYC, Intel Xeon).", "search by a learned potential (OrbMol-v2) plus a model of solvation, 3 runs (2 to 9 atoms): 11 to 290 s each on 4 vCPUs (AMD EPYC)."]}